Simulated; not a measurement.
{"formula": "LaRh3", "space_group": "R-3m", "property": "phonon spectrum", "method": {"name": "harmonic phonons by finite displacements in r²SCAN", "program": "The DFT code for the forces and phonopy 4.13 for the interpolation, with our own scripts for the force constants and sums", "known_error": "In our tests on crystals that r²SCAN makes metals without moments, the entropy at 298 K was typically 2% from the measured one and at worst 13% too low (13 crystals), the highest optical frequency at Γ, without any longitudinal shift, typically 4% and at worst 14% (14), and the zone's boundary wasn't tested."}, "notes": ["The force constants are from frozen waves at 4 distinct wavevectors, on a superlattice that is at least 10 Å across. The softest waves were calculated again with more k-points.", "The electrons are smeared by 0.15 eV, which weakens any anomaly that comes from the Fermi surface.", "The sums over the modes are given whether or not the crystal survives to each temperature, and leave out anharmonicity, thermal expansion and the electrons' part.", "The k-points can move a metal's low modes far: in our tests a denser mesh raised one by half in one metal, and made a large imaginary one real in another.", "An instability that the Fermi surface causes between the calculated wavevectors could be missed, as could a weak one to a uniform strain.", "The Debye temperature is that of a Debye spectrum with the same mean frequency, and can lie far from the usual one, which rests on the sound waves.", "The dispersion's lines are in the reciprocal axes of the conventional cell, and run from Γ up to the wave that doubles the primitive cell. A point with * is interpolated, which is least sure for the lowest branches, and can make a real mode imaginary.", "Wavevectors q are in the reciprocal axes of the conventional cell."], "structure": {"cell": {"a": 5.318, "c": 26.576}, "sites": [["La", "3a", 0, 0, 0], ["La", "6c", 0, 0, 0.1382], ["Rh", "3b", 0, 0, 0.5], ["Rh", "6c", 0, 0, 0.3324], ["Rh", "18h", 0.1674, 0.8326, 0.2525]], "relaxed_in": "r²SCAN", "starting_structure": "a measured one from the Crystallography Open Database"}, "values": {"has_imaginary_modes": false, "highest_frequency_cm-1": 263, "optical_frequencies_at_gamma_cm-1": [46, 46, 67, 67, 70, 70, 78, 84, 85, 97, 97, 108, 108, 108, 120, 123, 123, 124, 124, 146, 146, 154, 162, 162, 170, 178, 178, 189, 190, 190, 223, 247, 258], "frequencies_at_zone_boundary_cm-1": {"q = (0, 0, 3/2)": [23, 23, 35, 35, 47, 47, 70, 81, 84, 90, 90, 92, 92, 94, 96, 110, 110, 119, 119, 120, 130, 130, 130, 140, 140, 164, 164, 168, 181, 181, 184, 184, 196, 223, 241, 263], "q = (0, 1/2, 1)": [37, 64, 64, 66, 68, 72, 77, 84, 84, 84, 88, 92, 94, 95, 107, 110, 124, 124, 125, 135, 139, 143, 143, 146, 157, 158, 167, 179, 181, 182, 186, 191, 212, 226, 229, 247], "q = (1/2, 0, 1/2)": [42, 53, 59, 63, 69, 75, 78, 79, 80, 86, 93, 93, 98, 101, 105, 116, 117, 120, 123, 134, 136, 143, 146, 149, 160, 163, 163, 177, 179, 182, 183, 192, 212, 229, 232, 243]}, "dispersion_cm-1": {"(ζ, 0, 0)": {"ζ = 0": [0, 0, 0, 46, 46, 67, 67, 70, 70, 78, 84, 85, 97, 97, 108, 108, 108, 120, 123, 123, 124, 124, 145, 145, 154, 162, 162, 170, 178, 178, 189, 190, 190, 223, 247, 258], "ζ = 3/4*": [24, 39, 47, 54, 67, 69, 79, 81, 88, 90, 94, 95, 100, 104, 104, 107, 109, 117, 119, 125, 129, 132, 133, 143, 150, 163, 165, 174, 179, 185, 185, 189, 197, 223, 239, 257], "ζ = 3/2": [37, 64, 64, 66, 68, 72, 77, 84, 84, 84, 88, 92, 94, 95, 107, 110, 124, 124, 125, 135, 139, 143, 143, 146, 157, 158, 167, 179, 181, 182, 186, 191, 212, 226, 229, 247]}, "(ζ, ζ, 0)": {"ζ = 0": [0, 0, 0, 46, 46, 67, 67, 70, 70, 78, 84, 85, 97, 97, 108, 108, 108, 120, 123, 123, 124, 124, 145, 145, 154, 162, 162, 170, 178, 178, 189, 190, 190, 223, 247, 258], "ζ = 1/3*": [50, 56, 63, 64, 71, 75, 79, 84, 92, 92, 93, 97, 101, 103, 103, 111, 114, 115, 130, 130, 135, 142, 151, 151, 155, 162, 166, 174, 180, 180, 189, 190, 220, 222, 236, 238], "ζ = 1/2": [37, 64, 64, 66, 68, 72, 77, 84, 84, 84, 88, 92, 94, 95, 107, 110, 124, 124, 125, 135, 139, 143, 143, 146, 157, 158, 167, 179, 181, 182, 186, 191, 212, 226, 229, 247]}, "(0, 0, ζ)": {"ζ = 0": [0, 0, 0, 46, 46, 67, 67, 70, 70, 78, 84, 85, 97, 97, 108, 108, 108, 120, 123, 123, 124, 124, 145, 145, 154, 162, 162, 170, 178, 178, 189, 190, 190, 223, 247, 258], "ζ = 3/4*": [11, 11, 42, 42, 44, 55, 55, 79, 81, 81, 85, 87, 96, 96, 105, 113, 113, 115, 115, 119, 128, 128, 143, 143, 144, 163, 163, 168, 179, 179, 188, 188, 193, 223, 243, 261], "ζ = 3/2": [23, 23, 35, 35, 47, 47, 70, 81, 84, 90, 90, 92, 92, 94, 96, 110, 110, 119, 119, 120, 130, 130, 130, 140, 140, 164, 164, 168, 181, 181, 184, 184, 196, 223, 241, 263]}}, "density_of_states": {"bin_width_cm-1": 20, "percent_of_modes": [0, 3, 6, 10, 17, 13, 11, 8, 10, 10, 2, 5, 3, 0]}, "mean_frequency_cm-1": 128, "mean_frequency_by_element_cm-1": {"La": 96, "Rh": 139}, "debye_temperature_of_the_mean_frequency_K": 246, "widest_gap_cm-1": 0, "zero_point_energy_meV_per_atom": 23.8, "vibrational_free_energy_meV_per_atom": {"50 K": 23, "100 K": 17, "200 K": -7, "298 K": -44, "600 K": -198, "1000 K": -463}, "vibrational_entropy_J_per_K_mol_atoms": {"50 K": 5.7, "100 K": 15.9, "200 K": 30.5, "298 K": 40.0, "600 K": 57.1, "1000 K": 69.7}, "isochoric_heat_capacity_J_per_K_mol_atoms": {"50 K": 10.4, "100 K": 18.6, "200 K": 23.0, "298 K": 24.0, "600 K": 24.7, "1000 K": 24.9}, "isochoric_specific_heat_at_298_K_J_per_g_K": 0.215, "mean_on_site_force_constant_N_per_m": {"La": 82, "Rh": 137}, "rms_displacement_along_one_axis_at_298_K_Å": {"La": 0.097, "Rh": 0.097}, "rms_displacement_along_one_axis_at_0_K_Å": {"La": 0.038, "Rh": 0.039}, "rms_displacement_by_axis_at_298_K_Å": {"La": {"c": 0.092, "perpendicular to c": 0.099}, "Rh": {"c": 0.091, "perpendicular to c": 0.1}}}, "ground_state": {"method": "r²SCAN", "program": "dft", "energy_above_hull_meV_per_atom": 0, "magnetic_order": "none"}, "notes_on_the_results": {"notes": ["The zone's boundary is listed only where a wave doubles the cell. The softest mode there has 90% of its kinetic energy on Rh. Rh moves furthest.", "The spectrum has no gap wider than 6 cm⁻¹."]}, "run_times": {"this_property": ["r²SCAN single point (12 atoms, 512 k-points): 31 s on 4 vCPUs (AMD EPYC).", "r²SCAN single point, 47 runs: from 26 s (12 atoms, 1,568 k-points) to 7.1 min (24 atoms, 256 k-points) on 16 vCPUs, summing to 1.8 h.", "phonopy, phonon spectrum and thermal properties from given force constants (12 atoms): 2 s on 4 vCPUs (Intel Xeon).", "phonopy, phonon density of states from given force constants (12 atoms): 2 s on 4 vCPUs (Intel Xeon).", "phonopy, phonon dispersion from given force constants (12 atoms): 1 s on 4 vCPUs (Intel Xeon).", "Together these used 28 vCPU-hours."]}}